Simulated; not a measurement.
{"formula": "Hg3NpSe2Cl6", "space_group": "C2/m", "property": "band gap", "method": {"name": "HSE06, without phonons or spin–orbit coupling", "program": "dft", "known_error": "We have no test on such magnets, and in our tests on four magnetic dioxides of actinides HSE06 missed the measured gap by 0.3 eV on average."}, "notes": ["The least direct gap is taken within one spin.", "Spin–orbit coupling, which is left out, splits a partly filled f shell, and may change this gap markedly.", "Coordinates of k are in the reciprocal axes of the conventional cell.", "The remaining notes are on the crystal's structure and ground state.", "A partly filled 5f shell has several states in r²SCAN, and a calculation can end in one that is up to 0.1 eV per atom above the lowest, with another gap and another ranking of the magnetic orders.", "The ground state's moments on neptunium are the spins alone, without the orbital moments that spin–orbit coupling brings. The real moments on neptunium, and their order, may be quite different, or they may vanish.", "r²SCAN puts the filled 5f levels of neptunium too high and the empty ones too low, so the real gap may be much wider than r²SCAN's, as it was by 1.5 to 2 eV in our tests of three dioxides.", "r²SCAN+rVV10 can choose the wrong magnetic order, or give one to a crystal that really has none."], "caution": "The crystal's structure or ground state is in some doubt; see the notes after the results.", "values": {"band_gap_eV": 2.75, "gap_type": "indirect", "valence_top_at": "zone-boundary point k = (0.5, 0.5, 0)", "conduction_bottom_at": "Γ", "least_direct_gap_eV": 2.99, "least_direct_gap_at": "zone-boundary point k = (0.5, 0.5, 0)", "band_gap_with_spin_orbit_eV": null}, "structure": {"cell": {"a": 15.424, "b": 7.552, "c": 6.471, "beta": 115.31}, "sites": [["Hg", "2a", 0, 0, 0], ["Hg", "4e", 0.25, 0.25, 0], ["Np", "2d", 0, 0.5, 0.5], ["Se", "4i", 0.1811, 0, 0.1458], ["Cl", "4i", 0.4056, 0, 0.0512], ["Cl", "8j", 0.1105, 0.2495, 0.4762]], "relaxed_in": "r²SCAN+rVV10", "starting_structure": "a calculated one from the Alexandria database"}, "ground_state": {"method": "r²SCAN+rVV10", "program": "dft", "energy_above_hull_meV_per_atom": 37, "band_gap_eV": 1.62, "band_gap_with_spin_orbit_eV": 1.53, "magnetic_order": "ferromagnetic", "kind_of_order_is_decided_in_this_method": false}, "notes_on_the_results": {"notes": ["Both edges belong to the majority spin.", "HSE06 with spin–orbit coupling isn't set up here for magnets. The change that the coupling makes in r²SCAN+rVV10 would leave a gap of 2.66 eV, but what it does to this partly filled shell there needn't hold in HSE06.", "The remaining notes are on the crystal's structure and ground state.", "The magnetic order is undecided, since the lowest states are too close to rank with confidence.", "The gap depends on the order: in r²SCAN+rVV10 and on the same k-points, another state, with opposed spins and no net moment, has a gap that is 0.07 eV wider."]}, "run_times": {"this_property": ["HSE06 single point with band energies, 2 runs (12 atoms, 30 k-points, bands at 6 k-points, spin-polarised): 3.8 to 4.1 min each on 16 vCPUs (AMD EPYC).", "PBEsol+U single point, 3 runs (12 atoms, 8 k-points, spin-polarised): 12 to 97 s each on 4 vCPUs (Intel Xeon), summing to 2.3 min.", "PBEsol+U search for the lowest filling of the orbitals (12 atoms, 8 k-points, spin-polarised, light settings): 1.9 min on 4 vCPUs (Intel Xeon).", "Together these used 2.4 vCPU-hours."]}}